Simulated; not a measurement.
{"formula": "SrSe", "space_group": "Fm-3m", "property": "relaxed structure and ground state", "method": {"name": "vdW-DF3-opt2", "program": "VASP 6.6.1", "in_general": "The crystal is relaxed with density functional theory in VASP, a plane-wave PAW code, using vdW-DF3-opt2, a nonlocal van der Waals functional, with spin. DFT starts from a learned potential's guess (PET-MAD or PET-OMat) where that lies near the starting structure, and from the starting structure too where the guess goes far. A few collinear magnetic orders are tried wherever a moment survives, and the relaxation keeps the starting symmetry unless such an order lowers it. All this is at 0 K, for perfectly ordered crystals, without zero-point energy, spin–orbit coupling or a Hubbard U. VASP gives the energies, forces and stresses, and our own optimiser moves the atoms and the cell, with the stress corrected for the finite cutoff."}, "structure": {"cell": {"a": 6.228}, "sites": [["Sr", "4a", 0, 0, 0], ["Se", "4b", 0.5, 0.5, 0.5]], "relaxed_in": "vdW-DF3-opt2", "starting_structure": "a measured one from the Crystallography Open Database", "before_relaxation": {"space_group": "Fm-3m", "cell": {"a": 6.23}, "sites": [["Sr", "4a", 0, 0, 0], ["Se", "4b", 0.5, 0.5, 0.5]]}}, "values": {"volume_Å3_per_atom": 30.2, "density_g_per_cm3": 4.58, "formation_energy_eV_per_atom": -2.14, "band_gap_eV": 2.11, "least_direct_gap_eV": 2.69, "magnetic_order": "none"}, "measured": ["Measured at an unlisted temperature: a = 6.230 Å (Wyckoff, Crystal Structures, volume 1, 1963; COD 9008729). The relaxed volume is 0.1% smaller."], "notes_on_the_results": {"notes": ["Relaxed SrSe: space group Fm-3m, 2 atoms in the primitive cell, 30.20 Å³ per atom, 4.58 g/cm³", "Neighbours: Sr has 6 Se at 3.11 Å [SrSe₆ octahedron]. Se has 6 Sr at 3.11 Å.", "Formation energy: −2.140 eV per atom, from fcc Sr (space group Fm-3m) and trigonal Se (space group P3_121).", "Magnetism: no moments survive from a start with parallel spins.", "Band gap (vdW-DF3-opt2): 2.11 eV, indirect, from Γ to X. The least direct gap is 2.69 eV, at X."]}, "run_times": {"this_calculation": ["VASP, vdW-DF3-opt2 single point, 2 runs (2 atoms): 12 s (4×4×4 k-mesh, spin-polarised, light settings) and 12 s (7×7×7 k-mesh) on 16 vCPUs (AMD EPYC).", "The learned potential PET-OMat, finite-difference Hessian to precondition DFT's relaxation (2 atoms): 9 s on 4 vCPUs (AMD EPYC).", "VASP, vdW-DF3-opt2 relaxation (2 atoms, 4×4×4 k-mesh, 3 steps): 27 s on 16 vCPUs (AMD EPYC).", "VASP, vdW-DF3-opt2 single point with band energies (2 atoms, 5×5×5 k-mesh, bands at 52 k-points): 15 s on 16 vCPUs (AMD EPYC).", "Together these used 18 vCPU-minutes."]}}